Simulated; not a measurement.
{"formula": "BaTeF6", "space_group": "Fdd2", "property": "relaxed structure and formation energy", "method": {"name": "r²SCAN", "program": "dft", "known_error": "On oxides and halides in our tests, it missed measured formation enthalpies by 0.07 eV per atom and volumes by 1% on average. Its competing phases and elements may have used one too. Put on one zero, their energies agreed within 0.13 meV per atom in nine of ten, but about one magnetic run in fifty ended in another state."}, "notes": ["A learned potential took the relaxation's first steps, and DFT finished it. No distortion of lower symmetry was looked for, except any that an order of spins or orbitals brings, so the crystal may be unstable against one.", "The values with spin–orbit coupling rest on a further run, with no atom moved. All the others leave it out.", "The hull is built from a list of measured and predicted phases of these elements, in the same method. Most of those were relaxed by a learned potential and then loosely by DFT, which in a few left the potential's cell as it was.", "A label such as F1 counts that element's sites, in the structure's order.", "The formation energy is relative to bcc Ba, trigonal Te and F₂ molecules.", "The gap of a halide in r²SCAN is typically 25 to 35% too narrow, by our tests.", "With spin–orbit coupling a gap in r²SCAN is usually too narrow, so it needn't be nearer the real one than the gap without."], "caution": "Some of these results are doubtful; see the notes after them.", "structure": {"cell": {"a": 15.105, "b": 15.254, "c": 8.956}, "sites": [["Ba", "16b", 0.0766, 0.116, 0], ["Te", "16b", 0.1061, 0.1433, 0.5613], ["F", "16b", 0.0053, 0.1584, 0.7067], ["F", "16b", 0.0186, 0.3932, 0.7512], ["F", "16b", 0.0848, 0.2657, 0.4949], ["F", "16b", 0.0831, 0.4482, 0.4594], ["F", "16b", 0.0901, 0.4572, 0.9697], ["F", "16b", 0.1096, 0.2992, 0.9553]], "relaxed_in": "r²SCAN", "before_relaxation": {"source": "a measured one from the Crystallography Open Database", "space_group": "Fdd2", "cell": {"a": 15.059, "b": 15.206, "c": 9.005}, "sites": [["Ba", "16b", 0.0761, 0.1165, 0], ["Te", "16b", 0.1048, 0.1428, 0.5599], ["F", "16b", 0.0053, 0.1575, 0.7027], ["F", "16b", 0.022, 0.3919, 0.7471], ["F", "16b", 0.0835, 0.2639, 0.4926], ["F", "16b", 0.0834, 0.4483, 0.4584], ["F", "16b", 0.0896, 0.4544, 0.9671], ["F", "16b", 0.1113, 0.2985, 0.9532]]}}, "values": {"formation_energy_eV_per_atom": -3.021, "energy_above_hull_meV_per_atom": 0, "cohesive_energy_eV_per_atom": 4.22, "band_gap_eV": 6.03, "gap_is_direct": false, "least_direct_gap_eV": 6.1, "density_g_per_cm3": 4.88, "volume_Å3_per_atom": 16.12, "magnetic_order": "none", "formation_energy_with_spin_orbit_eV_per_atom": -3.012, "band_gap_with_spin_orbit_eV": 5.83, "least_direct_gap_with_spin_orbit_eV": 5.86, "dimensions_of_bonding": 3, "is_polar": true, "nearest_neighbours_Å": {"Te–F": 1.9, "Ba–F": 2.59}, "neighbours": {"Ba": "11 F at 2.59 to 3.13 Å", "Te": "5 F at 1.90 to 2.02 Å", "F1, F3 and F6": "1 Te at 1.99 to 2.02 Å and 2 Ba at 2.75 to 3.03 Å", "F2": "1 Te at 1.97 Å and 1 Ba at 2.67 Å", "F4": "3 Ba (1 at 2.59, 1 at 2.63 and 1 at 2.64 Å)", "F5": "1 Te at 1.90 Å and 1 Ba at 3.13 Å"}, "lowest_mixture_of_other_formulas": [{"formula": "BaTe2F10", "space_group": "C2/c", "share_of_atoms": 0.812, "formation_energy_eV_per_atom": -2.752, "structure_is_from": "the Materials Project"}, {"formula": "BaF2", "space_group": "Fm-3m", "share_of_atoms": 0.188, "formation_energy_eV_per_atom": -4.183, "structure_is_from": "the Materials Project"}], "energy_above_that_mixture_meV_per_atom": 0}, "measured": ["Measured at an unlisted temperature: a = 15.059 Å, b = 15.206 Å and c = 9.005 Å (Ider et al., Journal of Fluorine Chemistry 99, 161, 1999; COD 1521201). The relaxed volume is 0.1% larger. In the measured cell, the relaxed fractional coordinates put every atom within 0.06 Å of its measured place.", "Measured: volume 16.11 Å³/atom (diffraction)."], "notes_on_the_results": {"notes": ["Through its 11 F, Ba shares faces with 2 Ba and 1 Te, edges with 3 Ba, and corners with 5 Te. Through its 5 F, Te shares a face with 1 Ba, and corners with 5 Ba.", "Another structure of this formula, one built by analogy with a form of PbTeF₆, in space group P2_1/c, lies 2 meV per atom below the crystal, which counts as a tie, and its volume is about 2% smaller.", "The relaxed crystal is itself among the listed phases, one from the Materials Project, and the Materials Project or the COD lists a sample in its space group.", "No moments survive from a start with parallel spins.", "The band gap is indirect, from the zone-boundary point k = (0, 1, 0) to Γ. The least direct gap lies at a point near k = (0, 0.43, 0). Here k is in the reciprocal axes of the conventional cell.", "Its band edges weren't searched for again with spin–orbit coupling, so its gap with that may be too wide."]}, "run_times": {"relaxation_and_ground_state": ["The learned potential PET-MAD, first guess at the structure, which DFT may not use (32 atoms): 11 s on 4 vCPUs (AMD EPYC).", "r²SCAN single point, 2 runs (32 atoms): 17 s (3×3×3 k-mesh, spin-polarised) and 26 s (105 k-points) on 16 vCPUs (AMD EPYC).", "r²SCAN single point (32 atoms, 16 k-points): 18 s on 4 vCPUs (AMD EPYC).", "r²SCAN relaxation (32 atoms, 3×3×3 k-mesh, 6 steps): 21 s on 16 vCPUs (AMD EPYC).", "r²SCAN single point with band energies, 4 runs (32 atoms, 3×3×3 k-mesh): from 17 s (bands at 15 k-points) to 29 s (bands at 33 k-points) on 16 vCPUs (AMD EPYC), summing to 1.7 min.", "r²SCAN+SOC single point with band energies (32 atoms, 16 k-points, bands at 11 k-points): 37 s on 16 vCPUs (AMD EPYC).", "Together these used 56 vCPU-minutes."]}}